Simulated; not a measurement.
{"formula": "ZrNi5", "space_group": "F-43m", "property": "the elastic constants, and the bulk, shear and Young's moduli, in a hybrid", "method": {"name": "small strains in a hybrid, starting from the crystal as relaxed in B3LYP", "program": "dft", "run_in": "B3LYP", "in_general": "The crystal is strained slightly along each independent direction, in the hybrid that relaxed it and its own magnetic order. Each cell's atoms are relaxed on a coarse k-mesh, and r²SCAN's change of stress on a fine one corrects for that, except in a magnetic or correlated insulator, or where a strain nearly closes r²SCAN's gap. The moduli are Hill's means at 0 K. The DFT code relaxes the crystal and each strained cell's atoms, and gives the stresses. Our own scripts combine them and fit the constants.", "caveats": ["Those differ slightly, which adds to the error of any difference between the runs, and can by itself fail a check."]}, "caution": "Some of these results are doubtful; see the notes after them.", "structure": {"cell": {"a": 6.758}, "sites": [["Zr", "4a", 0, 0, 0], ["Ni", "4c", 0.25, 0.25, 0.25], ["Ni", "16e", 0.6228, 0.6228, 0.6228]], "relaxed_in": "B3LYP", "starting_structure": "a calculated one from the Materials Project"}, "values": {"bulk_modulus_in_GPa": null, "shear_modulus_in_GPa": null, "Young's_modulus_in_GPa": null}, "notes_on_the_results": {"notes": ["There are no reliable elastic constants in B3LYP. A strained cell lies 17.6 meV per atom lower than it would if its stress were linear in the strain, so the stresses give no reliable elastic constants. That can happen where a strain lets an open shell's orbitals or spins settle into another state, or where the crystal is near an instability.", "A linear fit to the stresses all the same gives, in GPa, C₁₁ = 231, C₁₂ = 129, C₄₄ = 88.8 (atoms relaxed under strains of about 2%). Hill's mean of those gives a bulk modulus of 163 GPa and a shear modulus of 70.9 GPa. These numbers may be far off, and don't count as results."]}, "run_times": {"this_calculation": ["r²SCAN relaxation in a fixed cell for the elastic constants, 3 runs (6 atoms, 14×14×14 k-mesh, spin-polarised): from 34 s (3 steps) to 6.5 min (4 steps) on 16 vCPUs, summing to 10 min.", "B3LYP relaxation in a fixed cell for the elastic constants, 3 runs (6 atoms, 5×5×5 k-mesh, spin-polarised): from 3.0 min (1 step) to 8.5 min (5 steps) on 16 vCPUs (AMD EPYC), summing to 19 min.", "r²SCAN single point for the elastic constants, 6 runs (6 atoms, spin-polarised): from 8 s (5×5×5 k-mesh) to 17 s (6×6×6 k-mesh) on 4 vCPUs (Intel Xeon), summing to 81 s.", "r²SCAN single point for the elastic constants (6 atoms, 14×14×14 k-mesh, spin-polarised): 87 s on 4 vCPUs (Intel Xeon).", "r²SCAN single point for the elastic constants, 2 runs (6 atoms, 14×14×14 k-mesh, spin-polarised): 80 s to 2.1 min each on 16 vCPUs.", "B3LYP single point for the elastic constants, 2 runs (6 atoms, 6×6×6 k-mesh, spin-polarised): 10 to 11 min each on 16 vCPUs (Intel Xeon).", "Together these used 15 vCPU-hours."]}}